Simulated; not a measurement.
{"formula": "Ca2MgSb2", "space_group": "Cmc2_1", "property": "lattice thermal conductivity", "of": {"temperature_K": 600}, "method": {"name": "the phonons' Boltzmann equation with three-phonon, four-phonon and isotope scattering, and wave-like tunnelling between branches, on forces from r²SCAN+rVV10", "program": "The DFT code, phono3py 4.13 and FourPhonon 1.3, with our own scripts for the force constants", "known_error": "In our test of r²SCAN near 300 K on 7 crystals with such strongly damped phonons, it was typically a factor of 1.4 from the measured value, and mostly too low."}, "notes": ["Ca and Mg are ordered here on sites with like surroundings, over which a real sample may mix them at random. The conductivity is the ordered model's. Scattering by disorder is left out, so the disordered alloy's may be several times lower, above all where it mixes unlike masses.", "The conductivity is a mean over directions, for the perfect lattice as it is at 0 K, whether or not that survives to this temperature.", "The force constants were fitted to the forces in 142 randomly displaced supercells, with Born charges found by perturbation theory with r²SCAN.", "The strongest bonds set the cubic forces' share, which says little of a loosely held atom.", "The carriers' medians are weighted by the heat that each mode carries, and that of the free path needn't be the product of the other two. These medians follow whichever modes still carry the heat, so more scattering can raise them.", "Branches are counted from the lowest at each wavevector.", "The phonons' mesh has 810 wavevectors, and a listed mode's share of the heat is that of all its equivalent wavevectors together. The modes nearest Γ also stand for the longer waves that the mesh misses, so their shares, and those of the lowest frequencies, depend on the mesh. The four-phonon rates are sampled at random, so the lifetime and share of a mode that is scattered mostly that way can be far off.", "Tunnelling between branches is in the conductivity, and is left out of the shares of the heat and of the medians.", "An element's sites are numbered in the order in which the structure lists them.", "Wavevectors q are in the reciprocal axes of the conventional cell. After ≡ comes the shortest equivalent one.", "The values leave out spin–orbit coupling.", "The remaining notes are on the crystal's structure and ground state.", "Without spin–orbit coupling, a narrow gap in r²SCAN+rVV10 of a compound of Sb, Te, Hg or Tl can be too wide as well as too narrow.", "With spin–orbit coupling a gap in r²SCAN+rVV10 is usually too narrow, so it needn't be nearer the real one than the gap without."], "caution": "Some of these results are doubtful; see the notes after them.", "values": {"conductivity_W_per_m_K": 0.89, "conductivity_by_axis_W_per_m_K": {"a": 1.2, "b": 0.75, "c": 0.74}, "isotopically_pure_conductivity_W_per_m_K": 0.89, "conductivity_in_100_nm_grains_W_per_m_K": 0.74, "conductivity_by_axis_within_one_100_nm_grain_W_per_m_K": {"a": 0.94, "b": 0.63, "c": 0.65}, "frequency_below_which_heat_is_carried_in_100_nm_grains_cm-1": {"50%": 45, "90%": 107}, "percent_of_heat_by_the_lowest_three_branches_in_100_nm_grains": 65, "lattice_thermal_diffusivity_mm2_per_s": 0.64, "isochoric_heat_capacity_MJ_per_m3_K": 1.38, "heat_carriers": {"median_free_path_nm": 12, "median_speed_km_per_s": 2.3, "median_lifetime_ps": 4.0, "percent_of_heat_capacity_that_carries_half_the_heat": 0.67}, "frequency_below_which_heat_is_carried_cm-1": {"50%": 38, "90%": 97}, "percent_of_heat_by_frequency_cm-1": {"0 to 20": 13, "20 to 40": 40, "40 to 60": 17, "60 to 80": 13, "80 to 100": 8, "100 to 120": 4, "120 to 140": 0, "140 to 160": 1, "over 160": 5}, "percent_of_heat_by_branch": {"1": 18, "2": 20, "3": 33, "4": 6, "5": 3, "6": 4, "7 to 30": 15}, "modes_that_carry_the_most_heat": [{"branch": 3, "at": "q = (1/15, 0, 0)", "equivalent_wavevectors": 2, "frequency_cm-1": 23, "speed_km_per_s": 4.8, "lifetime_ps": 41, "percent_of_heat": 7.0}, {"branch": 3, "at": "q = (1/15, 0, 1/9)", "equivalent_wavevectors": 4, "frequency_cm-1": 31, "speed_km_per_s": 4.5, "lifetime_ps": 14, "percent_of_heat": 3.8}, {"branch": 2, "at": "q = (1/15, 1/3, 1/9)", "equivalent_wavevectors": 8, "frequency_cm-1": 24, "speed_km_per_s": 2.4, "lifetime_ps": 17, "percent_of_heat": 2.7}, {"branch": 3, "at": "q = (0, 1/3, 1/9)", "equivalent_wavevectors": 4, "frequency_cm-1": 32, "speed_km_per_s": 3.7, "lifetime_ps": 12, "percent_of_heat": 2.6}, {"branch": 2, "at": "q = (1/15, 1/3, 0)", "equivalent_wavevectors": 4, "frequency_cm-1": 20, "speed_km_per_s": 2.4, "lifetime_ps": 28, "percent_of_heat": 2.6}, {"branch": 3, "at": "q = (0, 1/3, 0)", "equivalent_wavevectors": 2, "frequency_cm-1": 27, "speed_km_per_s": 4.0, "lifetime_ps": 14, "percent_of_heat": 2.6}, {"branch": 1, "at": "q = (1/15, 1/3, 0)", "equivalent_wavevectors": 4, "frequency_cm-1": 19, "speed_km_per_s": 2.4, "lifetime_ps": 25, "percent_of_heat": 2.3}, {"branch": 3, "at": "q = (0, 0, 1/9)", "equivalent_wavevectors": 2, "frequency_cm-1": 15, "speed_km_per_s": 2.7, "lifetime_ps": 37, "percent_of_heat": 2.2}], "heat_capacity_weighted_anharmonic_linewidth_percent_of_frequency": 6.0, "that_linewidth_without_four_phonon_scattering_percent": 3.9, "cubic_forces_at_classical_thermal_displacements_percent_of_harmonic": 26, "four_phonon_percent_of_heat_carrying_phonons_scattering": 22, "tunnelling_percent_of_conductivity": 19}, "structure": {"cell": {"a": 4.631, "b": 17.309, "c": 7.39}, "sites": [["Ca", "4a", 0, 0.0254, 0], ["Ca", "4a", 0, 0.1987, 0.3209], ["Mg", "4a", 0, 0.4013, 0.1663], ["Sb", "4a", 0, 0.177, 0.767], ["Sb", "4a", 0, 0.4349, 0.7834]], "relaxed_in": "r²SCAN+rVV10", "starting_structure": "a calculated one from the Open Quantum Materials Database"}, "ground_state": {"method": "r²SCAN+rVV10", "program": "dft", "energy_above_hull_meV_per_atom": 0, "magnetic_order": "none"}, "notes_on_the_results": {"notes": ["The conductivity would be 34% higher without four-phonon scattering, and 1% lower in the relaxation-time approximation.", "Our own correction for the longest sound waves, which phono3py's mesh samples poorly, gives 11% of the conductivity.", "The grains' walls are taken to scatter every phonon. The conductivity in grains includes 0.17 W/(m K) of tunnelling, which was calculated again with the walls' scattering added to the modes' widths. The values by axis within one grain include tunnelling.", "Tunnelling isn't calculated again for the mean values without four-phonon scattering and with one isotope of each element, but is held at 0.17 W/(m K).", "By the fitted force constants, the lowest optical mode at Γ is 67 cm⁻¹, moving the atoms mostly along b, with 82% of its kinetic energy on Sb (44% on Sb1 and 38% on Sb2) and 13% on Ca; and the lowest mode of the waves that double the cell, at q = (1, 0, 1/2) ≡ (0, 1, 1/2), is 23 cm⁻¹, moving the atoms mostly along c, with 64% of its kinetic energy on Sb (50% on Sb1 and 14% on Sb2) and 32% on Ca (25% on Ca2). Under 40 cm⁻¹ the fit can be off by tens of cm⁻¹, and can hide a weak instability. A mode can be low because its atoms are heavy, so these shares needn't show which atom is held most loosely.", "At 600 K its phonons are strongly damped. Heat then also shifts their frequencies, which is left out, and can change the value by a third or more.", "A separate calculation of its harmonic spectrum, by frozen waves, found no imaginary mode at its own wavevectors."]}, "run_times": {"this_property": ["Drawing of randomly displaced supercells: 2 s on 4 vCPUs (AMD EPYC).", "r²SCAN+rVV10 single point, 146 runs: from 8 s (30 atoms, 2×2×2 k-mesh) to 26 s (50 atoms, 12 k-points) on 16 vCPUs, summing to 33 min.", "r²SCAN DFPT permittivity and Born charges with their ground state (10 atoms, 120 k-points, 630-point k-mesh for the density and further k-points of its own for the field's response): 2.0 min on 16 vCPUs (AMD EPYC).", "phono3py and FourPhonon, phonon Boltzmann transport with three-phonon scattering and randomly sampled four-phonon processes, after a fit of force constants to given forces (10 atoms, 810 three-phonon q-points): 3.1 min on 16 vCPUs (Intel Xeon).", "Together these used 10 vCPU-hours."]}}